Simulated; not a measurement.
{"material": "amorphous Hf₆₅Zr₁₉Y₁₁Ti₅ oxide", "nominal_atomic_percent": {"Hf": 22.07, "O": 66.04, "Ti": 1.7, "Y": 3.74, "Zr": 6.45}, "how_its_cells_were_made": "The learned potential PET-MAD-S 1.6 cooled 6 melts of about 100 atoms (starting temperature 4200 to 4500 K) at 92 to 290 K/ps, with its pressure corrected to DFT's, to 45% of their starting temperature, and then to 300 K in a few ps. VASP, in r²SCAN+rVV10 without spin, then relaxed each glass's atoms and volume at 0 K. Springs kept the hot anions from pairing. So fast a quench leaves more disorder than a real glass has, and the composition may really crystallise or unmix.", "cell": "Number 6 of 6. One cell's values scatter about the glass's.", "atoms_in_the_cell": {"Hf": 22, "O": 66, "Ti": 1, "Y": 4, "Zr": 7}, "structure": {"method": "A learned potential's quench, last relaxed in r²SCAN+rVV10 by our DFT code.", "cubic_cell_side_angstrom": 10.732, "positions_angstrom": {"Hf": [[8.81, 9.68, 4.76], [7.35, 6.79, 4.67], [3.92, 0.49, 9.97], [3.83, 6.19, 4.45], [4.95, 2.17, 7.35], [1.61, 2.37, 7.6], [3.26, 8.39, 1.95], [1.09, 9.51, 10.6], [0.78, 0.42, 5.2], [2.94, 6.07, 10.4], [8.61, 4.39, 2.33], [10.1, 7.9, 2.32], [6.4, 9.59, 7.19], [2.11, 1.16, 1.81], [1.01, 7.94, 5.0], [8.24, 9.8, 10.59], [9.13, 0.8, 7.98], [8.42, 6.43, 10.44], [3.13, 8.83, 7.5], [7.78, 3.98, 7.37], [7.84, 1.8, 4.83], [3.24, 2.81, 4.38]], "O": [[4.65, 9.66, 2.62], [9.96, 0.12, 9.71], [3.98, 1.29, 1.07], [0.7, 4.3, 7.13], [9.68, 0.87, 4.58], [1.45, 6.2, 8.84], [7.2, 5.78, 6.47], [8.24, 2.46, 8.68], [0.25, 0.9, 7.17], [8.12, 0.9, 0.78], [5.85, 3.15, 1.55], [2.25, 9.81, 5.93], [5.34, 0.4, 6.44], [3.48, 9.33, 10.7], [10.53, 4.08, 3.2], [2.12, 7.27, 6.61], [1.3, 4.8, 0.3], [6.69, 2.71, 6.24], [2.34, 0.78, 3.84], [7.19, 5.34, 9.24], [8.05, 0.2, 6.38], [9.67, 6.18, 1.33], [9.12, 3.35, 5.98], [7.12, 5.48, 1.4], [6.47, 7.86, 8.5], [8.86, 3.7, 0.41], [0.68, 6.75, 3.33], [0.22, 2.71, 9.21], [0.21, 1.76, 1.64], [1.81, 9.83, 1.84], [6.03, 10.26, 0.18], [0.02, 9.32, 3.8], [10.35, 9.14, 6.19], [10.43, 6.52, 5.85], [1.71, 7.55, 0.6], [4.53, 7.17, 0.76], [10.01, 9.32, 0.98], [4.37, 5.76, 6.33], [4.77, 8.54, 6.24], [7.26, 0.09, 3.89], [4.77, 1.6, 4.06], [8.62, 5.41, 4.13], [1.34, 2.37, 5.47], [5.7, 4.01, 8.03], [4.46, 4.75, 10.73], [3.14, 1.16, 8.1], [2.36, 3.2, 2.57], [7.68, 10.24, 8.71], [5.66, 6.62, 3.67], [4.69, 9.71, 8.59], [8.45, 8.08, 3.44], [1.87, 0.65, 10.47], [9.69, 5.45, 8.88], [3.92, 6.92, 8.74], [7.83, 2.81, 3.18], [4.48, 4.35, 3.82], [3.15, 5.98, 2.33], [2.51, 4.0, 8.79], [2.92, 8.03, 4.02], [3.43, 3.22, 6.48], [7.5, 8.46, 5.83], [5.4, 1.75, 9.26], [9.34, 8.03, 9.58], [7.31, 8.02, 0.36], [2.06, 5.06, 4.91], [1.47, 8.97, 8.7]], "Ti": [[0.5, 4.57, 9.29]], "Y": [[4.18, 10.2, 4.64], [10.58, 7.54, 7.92], [5.99, 0.93, 2.1], [6.43, 3.42, 10.23]], "Zr": [[10.53, 4.63, 5.2], [2.55, 5.27, 7.17], [9.77, 1.92, 0.16], [5.18, 5.0, 1.91], [1.36, 4.96, 2.3], [5.7, 6.12, 7.88], [5.41, 8.5, 10.24]]}}, "density": {"method": "The volume that VASP's r²SCAN+rVV10 gave after the learned potential's quench.", "known_error": "It was 4% from the measured density (root mean square) in 45 oxide glasses and dense films.", "g_per_cm3": 8.09}, "thermal_conductivity": {"method": "Calculated by the harmonic theory of Allen and Feldman, in r²SCAN+rVV10 without spin, by our plane-wave PAW DFT code. That relaxed the cell's atoms again at its volume, to 0.003 eV/Å, and found its force constants by perturbation theory, at 500 eV and Γ. They were interpolated to 4×4×4 wavevectors, with the long-ranged forces of the Born charges. A mode's diffusivity sums its couplings to the others by the heat flux, and we gave that sum's delta function a Gaussian's standard deviation of 1.1 meV, which is four spacings of the lower half of the modes. The modes have Bose–Einstein statistics, and the structure is frozen at every temperature. Anharmonicity, the long free paths of sound waves, any electrons' heat and a film's interfaces are left out.", "known_error": "It usually reads low, and it failed its check on films. For about 55 bulk oxide glasses at room temperature, it gave a median 0.8 of the measured value, and 0.65 to 1.1 for eight in ten. About a quarter of those were measured as diffusivities, which we multiplied by our own heat capacities. For 19 oxide and nitride films the median was 0.8 too, but that range was 0.5 to 1.6, and it predicted the changes between one laboratory's films no better than assuming none. In–Zn and In–Ga–Zn oxides read 0.45 to 0.75, and no oxide of Hf or Zr could be checked. Other temperatures are nearly unchecked, and the cold values can be much lower still, as Si₃N₄'s was at 100 K.", "at_300_k_w_per_m_k": 0.85, "along_x_y_and_z_at_300_k_w_per_m_k": [0.815, 0.825, 0.911], "by_temperature_w_per_m_k": {"100 K": 0.419, "150 K": 0.579, "200 K": 0.7, "250 K": 0.788, "300 K": 0.85, "400 K": 0.928, "500 K": 0.971, "600 K": 0.997}}, "dielectric_response": {"method": "Perturbation theory in r²SCAN+rVV10 by our DFT code, on a shifted 2×2×2 mesh, with the ions' part from the harmonic modes at Γ. One soft mode can dominate that part in a cell.", "known_error": "These weren't themselves checked against measurements. In 356 oxide cells both constants were a median 2% above those of a method in VASP, whose static constant erred by about 25% against measured oxides. That one was 1.6 to 1.8 times too high for five of nine films with much La or Zr, and only 0.4 to 0.6 of the four highest measured constants, those of Nb₂O₅, SrTa₂O₆, LaLuO₃ and a bismuth borate.", "electronic_dielectric_constant": 4.46, "static_dielectric_constant": 20.1, "mean_born_charges_e": {"Hf": 4.95, "O": -2.49, "Ti": 4.59, "Y": 3.96, "Zr": 5.02}}, "notes_on_the_results": {"remarks": ["1 of the 6 melts showed Bragg peaks at first, and ended amorphous only when cooled again, faster."]}, "run_times": ["r²SCAN+rVV10 relaxation, perturbation theory with a field and Allen–Feldman sums in our DFT code (100 atoms): 1,481 s on 16 vCPUs (AMD EPYC)."]}